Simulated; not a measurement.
{"formula": "SiPN3", "space_group": "P2_1", "property": "Seebeck coefficient against doping and temperature", "of": {"carriers": "holes"}, "method": {"name": "Boltzmann equation at a constant relaxation time, on r²SCAN's bands with spin–orbit coupling", "program": "The DFT code and BoltzTraP2 26.3.1", "known_error": "In our only tests with gaps over 1 eV in r²SCAN, on three oxides and TiCoSb, whose gaps reach 2.2 eV, it fell short of all 14 measured coefficients, typically by a third."}, "notes": ["BoltzTraP2 interpolated the bands from 620 k-points that symmetry leaves distinct, and misses further points near the edges by about 1 meV.", "Each mass is that of one parabolic band with as many holes and the same conductivity or Seebeck coefficient.", "The values without an axis are for grains of all orientations side by side. In so low a symmetry the axes are the conductivity's principal ones, which are found anew at each doping and temperature.", "While one sign of carrier conducts, the coefficient depends on how the relaxation time changes with energy, and not on its length. The second set of values has scattering in proportion to the density of states, which in doped crystals missed measurements by more, nearly always falling short, and sometimes had the wrong sign.", "Doping only moves the Fermi level in the static crystal's bands, which is crude at 10²¹ per cm³. Phonon drag and polarons are left out, and whether the crystal can be so doped or so heated isn't calculated.", "The remaining notes are on the crystal's structure and ground state.", "The gap in r²SCAN is typically 20 to 30% too narrow, by our tests."], "caution": "Some of these results are doubtful; see the notes after them.", "values": {"net_doping_per_cm3": [1e+18, 1e+19, 1e+20, 1e+21], "seebeck_coefficient_microvolt_per_K": {"300 K": [664, 466, 274, 115], "600 K": [758, 560, 363, 175], "900 K": [801, 603, 405, 210]}, "seebeck_coefficient_with_scattering_by_density_of_states_microvolt_per_K": {"300 K": [592, 394, 206, 80], "600 K": [706, 508, 313, 144], "900 K": [762, 564, 367, 180]}, "seebeck_coefficient_by_axis_microvolt_per_K": {"best conducting": {"300 K": [672, 474, 282, 118], "600 K": [761, 563, 366, 175], "900 K": [800, 601, 403, 206]}, "second": {"300 K": [642, 444, 250, 90], "600 K": [734, 535, 339, 156], "900 K": [784, 586, 388, 198]}, "third": {"300 K": [669, 472, 282, 135], "600 K": [783, 585, 388, 200], "900 K": [828, 629, 431, 235]}}, "conductivity_over_relaxation_time_1e18_per_ohm_m_s": {"300 K": [0.015, 0.15, 1.5, 14], "600 K": [0.014, 0.14, 1.4, 13], "900 K": [0.013, 0.13, 1.3, 12]}, "conductivity_over_relaxation_time_by_axis_1e18_per_ohm_m_s": {"best conducting": {"300 K": [0.028, 0.28, 2.8, 28], "600 K": [0.027, 0.27, 2.7, 26], "900 K": [0.025, 0.25, 2.5, 24]}, "second": {"300 K": [0.012, 0.12, 1.1, 8.5], "600 K": [0.0087, 0.087, 0.85, 7.4], "900 K": [0.0073, 0.073, 0.72, 6.7]}, "third": {"300 K": [0.0055, 0.055, 0.54, 5.4], "600 K": [0.0057, 0.057, 0.57, 5.9], "900 K": [0.006, 0.06, 0.6, 6.1]}}, "fermi_level_below_the_valence_band_top_eV": {"300 K": [-0.13, -0.07, -0.01, 0.09], "600 K": [-0.33, -0.21, -0.08, 0.06], "900 K": [-0.54, -0.36, -0.18, 0.02]}, "conductivity_mass_in_electron_masses": {"300 K": [1.9, 1.9, 1.9, 2.0], "600 K": [2.0, 2.0, 2.0, 2.1], "900 K": [2.2, 2.2, 2.2, 2.3]}, "seebeck_mass_in_electron_masses": {"300 K": [3.7, 3.8, 3.8, 4.3], "600 K": [3.9, 3.9, 3.9, 3.9], "900 K": [3.6, 3.6, 3.6, 3.5]}, "highest_power_factor_over_relaxation_time_1e10_W_per_m_K2_s": {"300 K": 18, "600 K": 40, "900 K": 54}, "doping_at_that_power_factor_per_cm3": {"300 K": 8e+20, "600 K": 1e+21, "900 K": 1e+21}, "seebeck_coefficient_at_that_power_factor_microvolt_per_K": {"300 K": 126, "600 K": 175, "900 K": 210}, "gap_of_these_bands_eV": 4.91}, "structure": {"cell": {"a": 5.252, "b": 4.674, "c": 5.253, "beta": 119.66}, "sites": [["Si", "2a", 0.1746, 0, 0.1754], ["P", "2a", 0.4921, 0.4924, 0.1643], ["N", "2a", 0.1667, 0.3537, 0.0698], ["N", "2a", 0.273, 0.9318, 0.5176], ["N", "2a", 0.4145, 0.8385, 0.0685]], "relaxed_in": "r²SCAN", "starting_structure": "a calculated one from the Materials Project"}, "ground_state": {"method": "r²SCAN", "program": "dft", "energy_above_hull_meV_per_atom": 10, "magnetic_order": "none"}, "notes_on_the_results": {"notes": ["The bands have a gap of 4.91 eV, against a gap of 4.92 eV without spin–orbit coupling.", "Within 0.3 eV of their top, the valence bands have maxima at a point near k = (0, 0.31, 0) (2 valleys). Here k is in the reciprocal axes of the conventional cell. Valleys with a barrier of under 15 meV between them count as one.", "The highest power factor is sought among the dopings of 10¹⁷ to 10²¹ per cm³ that give the coefficient the carriers' own sign, and leave the Fermi level within 0.5 eV of the gap. At 600 and 900 K it is still rising at one of those limits."]}, "run_times": {"this_property": ["r²SCAN+SOC single point with band energies, 3 runs (10 atoms, 96 k-points): from 12 s (bands at 102 k-points) to 32 s (bands at 299 k-points) on 16 vCPUs (AMD EPYC), summing to 62 s.", "BoltzTraP2, band interpolation and Boltzmann transport (10 atoms, 14 bands, 620 irreducible k-points): 13 s on 4 vCPUs (Intel Xeon).", "BoltzTraP2, band interpolation and search for valleys (10 atoms, 14 bands, 620 irreducible k-points): 7 s on 4 vCPUs (Intel Xeon).", "Together these used 18 vCPU-minutes."]}}